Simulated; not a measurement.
{"formula": "Au6GaGe", "space_group": "P-1", "property": "Bader charges", "method": {"name": "r²SCAN, with Bader's analysis of the density", "program": "our DFT code", "known_error": "In our tests on over 100 crystals, our DFT code's and VASP's mean charges of an element differed by 0.01 e in the median, and by about 0.3 e at most, in perchlorates, where our DFT code's match a calculation with all the electrons."}, "notes": ["Sites are numbered by element in the order of the structure's list, and are given only where an element's atoms differ by 0.05 e or more.", "A Bader charge is not an oxidation state: in a salt it's usually smaller, and in an alloy it also counts how the atoms share the space.", "Our own script averages the atoms' charges, and gives any maximum of the density on a bond between two like atoms of a non-metal or metalloid to those atoms.", "Electrons between the atoms, as in an electride, count as an atom's unless the density has a maximum there.", "The values leave out spin–orbit coupling.", "The remaining notes are on the crystal's structure and ground state.", "The crystal's structure is within 0.1 Å of space group C2/m."], "values": {"mean_charges_e": {"Au": -0.22, "Ga": 0.77, "Ge": 0.53}, "charges_of_unlike_sites_e": {"Au1": -0.25, "Au2": -0.15, "Au3": -0.25}, "mean_basin_volumes_Å3": {"Au": 19.1, "Ga": 12.8, "Ge": 15.3}}, "structure": {"cell": {"a": 5.079, "b": 5.098, "c": 6.455, "alpha": 111.48, "beta": 111.46, "gamma": 90.83}, "sites": [["Au", "2i", 0.1049, 0.6729, 0.2464], ["Au", "2i", 0.2836, 0.2894, 0.4901], ["Au", "2i", 0.3321, 0.8995, 0.7533], ["Ga", "1a", 0, 0, 0], ["Ge", "1e", 0.5, 0.5, 0]], "relaxed_in": "r²SCAN", "starting_structure": "a calculated one from the Alexandria database"}, "ground_state": {"method": "r²SCAN", "program": "our DFT code", "energy_above_hull_meV_per_atom": 73, "magnetic_order": "none"}, "run_times": {"this_property": ["Our DFT code, r²SCAN single point with Bader charges (8 atoms, 720 k-points): 19 s on 16 vCPUs (AMD EPYC)."]}}